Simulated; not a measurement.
{"formula": "Cu2NiO4", "space_group": "I4_1/a", "property": "refractive index and optical absorption", "method": {"name": "r²SCAN+U by independent particles, moved to HSE06's gap, without excitons, local fields, phonons or spin–orbit coupling", "program": "dft", "known_error": "We have no test on magnets, and in our tests on 54 other crystals with direct gaps over 1.2 eV, it missed the refractive index measured below the gap by 3% on average."}, "notes": ["The onsets share the error of HSE06's gap. In our tests on 44 magnetic insulators of 3d metals, HSE06 missed the measured gap, mostly an edge of absorption, by 0.7 eV on average, and was usually too wide.", "Coordinates of k are in the reciprocal axes of the conventional cell.", "The remaining notes are on the crystal's structure and ground state.", "r²SCAN binds monovalent Cu in oxides too weakly against divalent Cu and the metal, by about 0.1 eV for each Cu atom in our test against measurement. So it makes Cu₂O unstable against CuO and Cu, though the real one is stable.", "In our tests on oxides of divalent Mn or Ni, the gap in r²SCAN with a U was mostly too narrow, by up to 1.8 eV.", "r²SCAN+U can choose the wrong magnetic order, or give one to a crystal that really has none."], "caution": "Some of these results are doubtful; see the notes after them.", "structure": {"origin_choice": 2, "cell": {"a": 5.286, "c": 9.634}, "sites": [["Cu", "8c", 0, 0, 0], ["Ni", "4b", 0, 0.25, 0.625], ["O", "16f", 0.1758, 0.0471, 0.8383]], "relaxed_in": "r²SCAN+U (U = 2.4 eV on Ni)", "starting_structure": "a calculated one from the Materials Project"}, "values": {"refractive_index_at_long_wavelengths": 3.06, "electronic_permittivity": 9.37, "refractive_index_at_589_nm": 4.15, "refractive_index_at_589_nm_by_polarisation": {"across c": 4.11, "along c": 4.45}, "birefringence_at_long_wavelengths": 0.393, "birefringence_at_589_nm": 0.345, "abbe_number": null, "onset_of_direct_absorption_at_1_per_μm_eV": 2.03, "onset_above_band_gap_eV": 0.31, "onset_of_direct_absorption_at_10_per_μm_eV": 2.04, "direct_absorption_at_589_nm_per_μm": 33, "efficiency_of_an_ideal_solar_cell_0.5_μm_thick_by_direct_absorption_percent": 18.1}, "ground_state": {"method": "r²SCAN+U", "program": "dft", "energy_above_hull_meV_per_atom": 76, "magnetic_order": "antiferromagnetic"}, "notes_on_the_results": {"notes": ["Every transition is moved up by 1.07 eV, which makes the least direct gap 2.03 eV, as in HSE06. The band gap in HSE06 is 1.72 eV, and without phonons nothing is absorbed between the two.", "The transition across r²SCAN+U's least direct gap, at a point near k = (0.26, 0.28, 0), is weak: its Kane energy 2|p|²/m is 0.08 eV, as a mean over polarisations (0.13 across c and 0.00 along c). No transition at that point up to 3.0 eV higher has a mean Kane energy of 1 eV. But absorption is strong just above that gap, so the transition across the least direct gap doesn't describe the edge.", "Up to 9 eV, the mean ε₂, smoothed, has peaks of 7.1 at 2.2 eV and 18 at 3.8 eV.", "Light of 589 nm lies above the direct gap, so the index there is the real part of a complex one, which we haven't tested and which can change fast with the wavelength. The mean index doesn't rise from 656 nm to 486, where it is 3.82 and 3.63, so it has no Abbe number.", "Sunlight (AM1.5G) offers 21.9 mA/cm² above the band gap of 1.72 eV, of which a film 500 nm thick on a mirror, with no reflection at its front, absorbs 13.9 by direct transitions. With only the radiative loss of a perfect absorber with that gap, a film's efficiency would be 18.1%. With so indirect a gap a real film also absorbs with a phonon's help, as silicon does, and could be far more efficient. That is as uncertain as the absorption near the edge.", "The shift exceeds the gap that it corrects, so the strength of the absorption near the edge is uncertain. Where that absorption is strong, the index is uncertain too, even at long wavelengths. In a magnet one shift for all transitions is crude, and those within an ion's own shell, which colour many such crystals, are missing."]}, "run_times": {"this_property": ["HSE06 single point with band energies (14 atoms, 4×4×4 k-mesh, bands at 1 k-point, spin-polarised): 66 s on 16 vCPUs (AMD EPYC).", "r²SCAN+U single point with independent-particle optics, 2 runs (14 atoms, 300 k-points, spin-polarised): 47 s (1 k-point for the optics, 28 empty bands) and 5.2 min (44 empty bands) on 16 vCPUs (AMD EPYC).", "Together these used 1.9 vCPU-hours."]}}